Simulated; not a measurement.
{"formula": "Zr3GeO8", "space_group": "I-42m", "property": "effective masses", "method": {"name": "r²SCAN without spin–orbit coupling or phonons, as the bare bands' conductivity masses, averaged over each edge's carriers at 300 K", "program": "The DFT code and BoltzTraP2 26.3.1", "known_error": "In our tests against HSE06 with spin–orbit coupling, r²SCAN's mean masses were 8% off for the electrons of 12 semiconductors and 13% off for the holes of nine, which were mostly too light."}, "notes": ["A carrier's mass is the harmonic mean over directions.", "The distance to the next band is the least at one k-point, among the states within 0.1 eV of the edge.", "Coordinates of k are in the reciprocal axes of the conventional cell.", "The remaining notes are on the crystal's structure and ground state.", "The gap in r²SCAN is typically 20 to 30% too narrow, by our tests."], "structure": {"cell": {"a": 5.015, "c": 10.493}, "sites": [["Zr", "2a", 0, 0, 0], ["Zr", "4d", 0, 0.5, 0.25], ["Ge", "2b", 0, 0, 0.5], ["O", "8i", 0.1961, 0.1961, 0.1598], ["O", "8i", 0.2132, 0.2132, 0.4113]], "relaxed_in": "r²SCAN", "starting_structure": "a measured one from the Crystallography Open Database"}, "values": {"electron_mass_mₑ": 1.5, "electron_masses_by_direction_mₑ": {"in the ab plane": 1.2, "along c": 3.8}, "electron_density_of_states_mass_mₑ": 2.8, "effective_density_of_conduction_states_at_300_K_per_cm3": 1.2e+20, "conduction_bottom_at": "zone-boundary point k = (0.5, 0.5, 0)", "distance_to_the_next_conduction_band_eV": 0.0, "hole_mass_mₑ": 2.6, "hole_masses_by_direction_mₑ": {"in the ab plane": 2.8, "along c": 2.4}, "hole_density_of_states_mass_mₑ": 4.1, "effective_density_of_valence_states_at_300_K_per_cm3": 2.1e+20, "valence_top_at": "zone-boundary point k = (0, 0, 1)", "distance_to_the_next_valence_band_eV": 0.0}, "ground_state": {"method": "r²SCAN", "program": "dft", "energy_above_hull_meV_per_atom": 2, "magnetic_order": "none"}, "notes_on_the_results": {"notes": ["Two bands meet at the valence top."]}, "run_times": {"this_property": ["r²SCAN single point with band energies (12 atoms, 75 k-points, bands at 48 k-points): 11 s on 4 vCPUs (AMD EPYC).", "r²SCAN single point with band energies, 4 runs (12 atoms, 75 k-points): from 12 s (bands at 264 k-points) to 24 s (bands at 320 k-points) on 16 vCPUs, summing to 66 s.", "BoltzTraP2, band interpolation and Boltzmann transport (12 atoms, 7 bands, 525 irreducible k-points): 8 s on 4 vCPUs (AMD EPYC).", "Together these used 19 vCPU-minutes."]}}